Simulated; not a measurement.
{"formula": "Li3AuO3", "space_group": "P4_2/mnm", "property": "relaxed structure and formation energy", "method": {"name": "r²SCAN", "program": "our DFT code", "known_error": "On oxides and halides in our tests, it missed measured formation enthalpies by 0.07 eV per atom and volumes by 1% on average. Its competing phases and elements may have used one too. Put on one zero, their energies agreed within 0.13 meV per atom in nine of ten, but about one magnetic run in fifty ended in another state."}, "notes": ["The values with spin–orbit coupling rest on a further run, with no atom moved. All the others leave it out. In our tests on six compounds, our DFT code and VASP differed by 0.01 eV per atom on average in the coupling's effect on the formation energy.", "The hull is built from a list of measured and predicted phases of these elements, in the same method. Most of those were relaxed by a learned potential and then loosely by DFT, which in a few left the potential's cell as it was.", "In our tests the cohesive energies of 22 transition metals missed by 0.4 eV per atom on average, and a compound carries its elements' errors in proportion.", "A label such as Li1 counts that element's sites, in the structure's order.", "The formation energy is relative to bcc Li, fcc Au and O₂ molecules.", "Our list of phases has no other structure of this formula, so none was compared.", "In our tests on compounds of Rh, Ir, Pd, Pt or Au with oxygen or a halogen, the gap in r²SCAN was typically 30 to 50% narrower than HSE06's, which may itself be too wide."], "values": {"formation_energy_eV_per_atom": -1.503, "energy_above_hull_meV_per_atom": 0, "cohesive_energy_eV_per_atom": 3.89, "band_gap_eV": 2.33, "gap_is_direct": false, "least_direct_gap_eV": 2.57, "density_g_per_cm3": 5.98, "volume_Å3_per_atom": 10.55, "magnetic_order": "none", "formation_energy_with_spin_orbit_eV_per_atom": -1.517, "band_gap_with_spin_orbit_eV": 2.35, "least_direct_gap_with_spin_orbit_eV": 2.53, "dimensions_of_bonding": 3, "is_polar": false, "nearest_neighbours_Å": {"Li–O": 1.91, "Au–O": 1.99}, "neighbours": {"Li1": "4 O (2 at 1.94 and 2 at 1.95 Å) [LiO₄, with angles of 92, 106 and 133°]", "Li2": "4 O (2 at 1.91, 1 at 1.93 and 1 at 2.30 Å) [LiO₄, with angles of 87, 95, 111 and 138°; 1 more O at 2.79 Å]", "Au": "4 O (2 at 1.99 and 2 at 2.05 Å) [AuO₄ square, angles 84 to 93°]", "O1": "4 Li (2 at 1.94 and 2 at 2.30 Å) and 2 Au at 2.05 Å", "O2": "4 Li (2 at 1.91, 1 at 1.93 and 1 at 1.95 Å) and 1 Au at 1.99 Å"}, "shortest_distances_of_other_pairs_Å": {"Li–Li": 2.59, "Li–Au": 2.76, "Au–Au": 3.04}, "lowest_mixture_of_other_formulas": [{"formula": "Li5AuO4", "space_group": "C2/m", "share_of_atoms": 0.714, "formation_energy_eV_per_atom": -1.664, "structure_is_from": "the Materials Project"}, {"formula": "LiAuO2", "space_group": "P4_2/mmc", "share_of_atoms": 0.286, "formation_energy_eV_per_atom": -1.025, "structure_is_by_analogy": true}], "energy_above_that_mixture_meV_per_atom": -22}, "measured": ["Measured at an unlisted temperature: a = 9.111 Å and c = 3.576 Å (Wasel-Nielen and Hoppe, Zeitschrift für anorganische und allgemeine Chemie, 1970; COD 1510224). The relaxed volume is 0.5% smaller. In the measured cell, the relaxed fractional coordinates put the farthest atom 0.35 Å from its measured place. One Li atom's nearest neighbours in the measured crystal include O at 1.94 Å, and in the relaxed one those two lie 2.30 Å apart.", "The measured quadrupole splitting of its Au atoms is 2.27 mm/s, at 4.2 K, by Mössbauer spectroscopy (quoted by Schwerdtfeger et al., The Journal of Chemical Physics, 2005).", "Measured: density 5.93 g/cm³ (powder, from unit cell).", "Measured: volume 10.60 Å³/atom (diffraction)."], "structure": {"cell": {"a": 9.11, "c": 3.56}, "sites": [["Li", "4f", 0.1674, 0.1674, 0], ["Li", "8i", 0.1411, 0.5917, 0], ["Au", "4f", 0.3819, 0.3819, 0], ["O", "4g", 0.3931, 0.6069, 0], ["O", "8i", 0.1636, 0.381, 0]], "relaxed_in": "r²SCAN", "before_relaxation": {"source": "a measured one from the Crystallography Open Database", "space_group": "P4_2/mnm", "cell": {"a": 9.111, "c": 3.576}, "sites": [["Li", "4f", 0.17, 0.17, 0], ["Li", "8i", 0.18, 0.59, 0], ["Au", "4f", 0.38, 0.38, 0], ["O", "4g", 0.392, 0.608, 0], ["O", "8i", 0.152, 0.384, 0]]}}, "notes_on_the_results": {"notes": ["DFT reaches this structure both by itself and after a learned potential has taken the relaxation's first steps. No distortion of lower symmetry was looked for, except any that an order of spins or orbitals brings, so the crystal may be unstable against one.", "Through its 4 O, Li1 shares edges with 4 Li and 1 Au, and corners with 4 Li (Li–O–Li 133 to 175°) and 4 Au. Through its 4 O, Li2 shares edges with 2 Li and 1 Au, and corners with 8 Li (Li–O–Li 94 to 175°) and 3 Au. Through its 4 O, Au shares edges with 3 Li and 1 Au, and corners with 10 Li.", "The relaxed crystal is itself among the listed phases, one from the Materials Project, and the Materials Project or the COD lists a sample in its space group.", "No moments survive from a start with parallel spins.", "The band gap is indirect, from a point near k = (0, 0, 0.14) to A. The least direct gap lies at Γ. Here k is in the reciprocal axes of the conventional cell."]}, "run_times": {"relaxation_and_ground_state": ["Our DFT code, r²SCAN single point, 4 runs (28 atoms): from 9 s (24 k-points) to 22 s (32 k-points, spin-polarised) on 4 vCPUs (AMD EPYC), summing to 66 s.", "Our DFT code, r²SCAN relaxation, 2 runs (28 atoms): 19 s (24 k-points, 7 steps) and 20 s (32 k-points, 5 steps) on 4 vCPUs (AMD EPYC).", "Our DFT code, r²SCAN single point with band energies (28 atoms, 32 k-points, bands at 34 k-points): 7 s on 16 vCPUs (AMD EPYC).", "Our DFT code, r²SCAN single point with band energies, 3 runs (28 atoms, 32 k-points): from 13 s to 16 s (both of those: bands at 13 k-points) on 4 vCPUs (AMD EPYC), summing to 42 s.", "Our DFT code, r²SCAN+SOC single point with band energies (28 atoms, 24 k-points, bands at 12 k-points): 14 s on 16 vCPUs (AMD EPYC).", "Together these used 15 vCPU-minutes."]}}